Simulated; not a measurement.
{"formula": "MgCr2O6", "space_group": "Amm2", "property": "dielectric response", "method": {"name": "r²SCAN+U (U = 1 eV on Cr) finite displacements for the vibrations and the Born charges, by forces and Berry phases, and HSE06 perturbation theory for the electronic permittivity, at 0 K, in its magnetic order", "program": "dft", "known_error": "In our tests of this method on magnetic insulators in which HSE06 gave a value, most of them with a U, the electronic permittivity was typically 5% from the measured one (12 crystals, whose mean errors reached 10%), and the static one typically 7% (15, many measured at room temperature, whose mean errors reached 21%)."}, "notes": ["Perturbation theory here doesn't take r²SCAN with spin, so the electronic permittivity is HSE06's, on the same structure.", "The indices and the reflectance, at normal incidence, hold well below the gap and above the vibrations, and the polarisability is by Clausius and Mossotti's relation. A single permittivity is a mean over directions, and the single index and the reflectance follow from the mean electronic permittivity. The principal indices are listed lowest first, and the birefringence is their spread.", "Tensors have x along a and y in the plane of a and b, and a Born tensor is that of the atom at its site's listed position, with a row for each direction of the field. An element's sites are numbered in the structure's order.", "The listed frequencies are harmonic, at Γ and transverse, with each degenerate set given once. Stability away from Γ wasn't calculated.", "The static permittivity is for a cell that keeps its shape, so it leaves out any part from a piezoelectric strain.", "The remaining notes are on the crystal's structure and ground state.", "In our tests on oxides, the gap in r²SCAN with a U missed measured ones by 0.5 eV on average, and was about as often too wide as too narrow.", "r²SCAN+U can choose the wrong magnetic order, or give one to a crystal that really has none."], "caution": "The crystal's structure or ground state is in some doubt; see the notes after the results.", "structure": {"cell": {"a": 5.06, "b": 5.399, "c": 9.589}, "sites": [["Mg", "2a", 0, 0, 0], ["Cr", "2a", 0, 0, 0.3749], ["Cr", "2b", 0.5, 0, 0.5066], ["O", "2a", 0, 0, 0.2071], ["O", "2b", 0.5, 0, 0.668], ["O", "8f", 0.2429, 0.2186, 0.4438]], "relaxed_in": "r²SCAN+U (U = 1 eV on Cr)", "starting_structure": "a calculated one from the Alexandria database"}, "values": {"static_permittivity": 5.88, "electronic_permittivity": 3.28, "ionic_permittivity": 2.6, "refractive_index": 1.81, "principal_refractive_indices": [1.602, 1.734, 2.065], "birefringence": 0.463, "reflectance_below_the_gap": 0.083, "electronic_polarisability_Å3_per_formula_unit": 13.5, "static_permittivity_tensor": [[9.05, 0, 0], [0, 4.12, 0], [0, 0, 4.48]], "electronic_permittivity_tensor": [[4.26, 0, 0], [0, 2.57, 0], [0, 0, 3.01]], "born_charges_e": [{"site": "Mg", "mean": 2.42, "tensor": [[1.72, 0, 0], [0, 3.08, 0], [0, 0, 2.45]]}, {"site": "Cr1", "mean": 3.17, "tensor": [[4.57, 0, 0], [0, 1.76, 0], [0, 0, 3.17]]}, {"site": "Cr2", "mean": 3.27, "tensor": [[5.73, 0, 0], [0, 1.67, 0], [0, 0, 2.4]]}, {"site": "O1", "mean": -1.51, "tensor": [[-0.52, 0, 0], [0, -0.53, 0], [0, 0, -3.47]]}, {"site": "O2", "mean": -0.82, "tensor": [[-0.43, 0, 0], [0, -0.25, 0], [0, 0, -1.78]]}, {"site": "O3", "mean": -1.63, "tensor": [[-2.77, 0.2, -0.98], [0.12, -1.43, -0.16], [-0.35, -0.15, -0.69]]}], "infrared_active_frequencies_cm-1": [60, 135, 213, 238, 256, 282, 308, 346, 356, 367, 411, 449, 469, 550, 643, 699, 709, 722, 761, 1000, 1088], "permittivity_that_each_adds": [0.0, 0.06, 0.02, 0.03, 0.08, 0.01, 0.06, 0.0, 0.02, 0.23, 0.24, 0.01, 0.45, 1.04, 0.0, 0.16, 0.0, 0.01, 0.0, 0.14, 0.02], "other_optical_frequencies_cm-1": [207, 498, 518], "highest_polar_longitudinal_frequency_cm-1": 1115}, "ground_state": {"method": "r²SCAN+U", "program": "dft", "energy_above_hull_meV_per_atom": 84, "magnetic_order": "ferromagnetic", "kind_of_order_is_decided_in_this_method": false}, "notes_on_the_results": {"notes": ["Of the 2.60 that the ions add to the mean permittivity, 1.04 comes from the vibration at 550 cm⁻¹ (kinetic energy 59% O and 35% Cr), 0.45 from that at 469 cm⁻¹ (65% Cr and 32% O) and 0.24 from that at 411 cm⁻¹ (69% Mg and 23% O). The lowest vibration that adds 0.1 or more is at 367 cm⁻¹ (58% Mg, 27% Cr and 15% O), and adds 0.23. The polar vibrations' mean frequency, weighted by what each adds and taken over inverse squares, is 461 cm⁻¹. That leaves out those under 238 cm⁻¹, which together add only 0.09.", "The lowest optical vibration's kinetic energy is 86% O and 13% Cr, and the highest one's 74% O and 26% Cr.", "For comparison, the crystal was relaxed again and calculated wholly in PBEsol, with a U of 2.8 eV on Cr. Its volume there is 0.7% larger. Its gap on the k-mesh is then 2.26 eV. That gives a mean electronic permittivity of 3.70 and a static one of 6.33, with the lowest vibration at 62 cm⁻¹. That relaxation, and any run in PBEsol with phonons or Berry phases, count in this record's times, but not in its values.", "The remaining notes are on the crystal's structure and ground state.", "The magnetic order is undecided, since the lowest states are too close to rank with confidence.", "The gap depends on the order: in r²SCAN+U and on the same k-points, another state, with opposed spins and no net moment, has a gap that is 0.15 eV wider."]}, "run_times": {"this_property": ["r²SCAN+U finite-difference Γ-point phonons with their ground state (9 atoms, 120 k-points, spin-polarised): 91 s on 16 vCPUs (AMD EPYC).", "r²SCAN+U single point with Berry-phase polarisation, 11 runs (9 atoms, 6×6×6 k-mesh, spin-polarised): 17 to 27 s each on 4 vCPUs (AMD EPYC), summing to 4.1 min.", "r²SCAN+U single point with Berry-phase polarisation, 11 runs (9 atoms, 6×6×6 k-mesh, spin-polarised): 14 to 21 s each on 16 vCPUs (AMD EPYC), summing to 3.1 min.", "HSE06 single point (9 atoms, 36 k-points, spin-polarised): 56 s on 16 vCPUs (Intel Xeon).", "HSE06 DFPT permittivity and Born charges with their ground state (9 atoms, 36 k-points, further k-points of its own for the field's response, spin-polarised): 2.6 min on 16 vCPUs (Intel Xeon).", "PBEsol+U single point, 5 runs (9 atoms, spin-polarised): from 6 s (72 k-points) to 19 s (300 k-points) on 4 vCPUs (AMD EPYC), summing to 47 s.", "PBEsol+U search for the lowest filling of the orbitals, 2 runs (9 atoms, 3×3×3 k-mesh, spin-polarised, light settings): 5 to 10 s each on 4 vCPUs (AMD EPYC).", "PBEsol+U relaxation (9 atoms, 72 k-points, spin-polarised, 6 steps): 15 s on 4 vCPUs (AMD EPYC).", "PBEsol+U single point with band energies, 3 runs (9 atoms, 300 k-points, spin-polarised): from 20 s (bands at 6 k-points) to 32 s (bands at 102 k-points) on 4 vCPUs (AMD EPYC), summing to 74 s.", "PBEsol+U DFPT Γ-point phonons, permittivity and Born charges with their ground state (9 atoms, 120 k-points, further k-points of its own for the field's response, spin-polarised): 31 s on 16 vCPUs (AMD EPYC).", "Together these used 2.8 vCPU-hours."]}}